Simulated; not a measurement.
{"formula": "Sr2V2O7", "space_group": "C2/m", "property": "large polarons", "method": {"name": "r²SCAN, by Fröhlich's model and Feynman's solution of it, from the band masses, the Born charges and the vibrations at Γ", "program": "dft", "known_error": "In our tests on six simple semiconductors and halides, the electrons' coupling lay within 20% of the value that follows from measurements in five (listed by Devreese, arXiv:cond-mat/0004497) and was half of it in CuCl (whose measured phonon we took from memory), and holes, edges of d or f bands and compounds of Pb, Bi or Po weren't tested."}, "notes": ["Masses are in electron masses, at the polar phonons' energy from each band edge, and α is the Fröhlich coupling. The model leaves out short-range forces, which can trap a carrier whatever its α.", "Here k is in the reciprocal vectors of the cell that is given.", "The remaining notes are on the crystal's structure and ground state.", "In our tests on thirteen oxides of pentavalent V, the gap in r²SCAN was from 13% narrower than the measured one to 30% wider, and more often wider."], "caution": "Some of these results are doubtful; see the notes after them.", "values": {"electron_frohlich_coupling": null, "electron_polaron_binding_meV": null, "electron_polaron_mass_m_e": null, "hole_frohlich_coupling": 5.81, "hole_polaron_binding_meV": null, "hole_polaron_mass_m_e": null, "mean_longitudinal_polar_phonon_meV": 54}, "structure": {"cell": {"a": 7.604, "b": 9.711, "c": 4.994, "beta": 101.29}, "sites": [["Sr", "4g", 0, 0.3012, 0], ["V", "4i", 0.2186, 0, 0.4168], ["O", "2c", 0, 0, 0.5], ["O", "4i", 0.3717, 0, 0.7096], ["O", "8j", 0.2408, 0.143, 0.2331]], "relaxed_in": "r²SCAN", "starting_structure": "a calculated one from the Alexandria database"}, "ground_state": {"method": "r²SCAN", "program": "dft", "energy_above_hull_meV_per_atom": 26, "magnetic_order": "none"}, "notes_on_the_results": {"notes": ["ε∞ is 3.28 and ε₀ is 8.34, and 1/ε∞ − 1/ε₀, as a mean over directions, is 0.185. The longitudinal polar modes that screen most lie between 21 and 119 meV. One mean stands for them only roughly.", "Electrons, at the zone-boundary point k = (0.5, 0.5, 0): the conductivity mass is 2.7, and α uses ⟨√m⟩² = 3.7. Summed over the polar modes, α is 6.18, and with a mean phonon of 53 meV the length √(ħ/2mω) is 4.4 Å. The polaron is bound by 367 meV, and its mass is 140. With the band's anisotropy, the coupling is taken to add to the polaron's mass as α = 8.71 would in a round band. By direction and band, the masses run from about 1.6 to 29 or more, so one mass stands for them only roughly. The polaron's binding and mass are unsure, since so strongly coupled a carrier may well trap itself and hop, which a large polaron's model doesn't describe. None of these numbers for the electrons counts as a value, since in r²SCAN another valley at a point near k = (0, 1, 0.5), or a flat stretch of the band, lies within 0.05 eV of their edge, and the model leaves that out.", "Holes, at the zone-boundary point k = (0, 0, 0.5): the conductivity mass is 3.2, and α uses ⟨√m⟩² = 3.5. Summed over the polar modes, α is 5.81, and with a mean phonon of 54 meV the length √(ħ/2mω) is 4.5 Å. The polaron is bound by 352 meV, and its mass is 32. With the band's anisotropy, the coupling is taken to add to the polaron's mass as α = 6.56 would in a round band. By direction and band, the masses run from about 2.0 to 8.0 or more, so one mass stands for them only roughly. The polaron's binding and mass count as no value, since so strongly coupled a carrier may well trap itself and hop, which a large polaron's model doesn't describe. Another valley at Γ, 0.11 eV further from the gap, is left out.", "The remaining notes are on the crystal's structure and ground state.", "The crystal lies 26 meV per atom above another structure of this formula, in space group P4_1."]}, "run_times": {"this_property": ["r²SCAN DFPT Γ-point phonons, permittivity and Born charges with their ground state (11 atoms, 48 k-points, further k-points of its own for the field's response): 23 s on 16 vCPUs (AMD EPYC).", "r²SCAN single point with band energies, 2 runs (11 atoms, 48 k-points): 6 s (bands at 105 k-points) and 8 s (bands at 189 k-points) on 16 vCPUs (AMD EPYC).", "r²SCAN single point with band energies, 5 runs (11 atoms, 48 k-points): from 5 s (bands at 5 k-points) to 9 s (bands at 15 k-points) on 4 vCPUs (AMD EPYC), summing to 36 s.", "Together these used 12 vCPU-minutes."]}}